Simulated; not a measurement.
{"formula": "Ti3CoAl3Si2", "space_group": "P-62m", "property": "relaxed structure and formation energy", "method": {"name": "r²SCAN", "program": "dft", "known_error": "On magnetic metals in our tests, it missed measured formation enthalpies by 0.08 eV per atom and volumes by 2% on average. Its competing phases and elements may have used any of our builds. Put on one zero, their energies agreed within 0.13 meV per atom in nine of ten, but about one magnetic run in fifty ended in another state."}, "notes": ["A learned potential took the relaxation's first steps, and DFT finished it. No distortion of lower symmetry was looked for, except any that an order of spins or orbitals brings, so the crystal may be unstable against one.", "The hull is built from a list of measured and predicted phases of these elements, in the same method. Most of those were relaxed by a learned potential and then loosely by DFT, which in a few left the potential's cell as it was.", "In our tests the cohesive energies of 22 transition metals missed by 0.4 eV per atom on average, and a compound carries its elements' errors in proportion.", "The states at the Fermi level are averaged over about 0.1 eV.", "Our list of phases has no other structure of this formula, so none was compared.", "r²SCAN puts the magnetic metals Cr, Fe and Co too low in energy beside many of their compounds, so one that has been made can seem unstable, most of all where that element is among its competing phases. In our tests, the formation energies of CoSb, Co₂P, Zr₂Co, HfCo₂, FeGe, FeSi and Cr₃Si lay about 0.1 to 0.2 eV per atom above measured ones, but those of Pt's alloys with Cr or Fe (CrPt₃, FePt, FePt₃ and Fe₃Pt) lay about as far below.", "r²SCAN can give a metal moments that are too large, or that the real one lacks, and can choose the wrong order."], "values": {"formation_energy_eV_per_atom": -0.562, "energy_above_hull_meV_per_atom": 79, "cohesive_energy_eV_per_atom": 4.88, "band_gap_eV": 0.0, "states_at_fermi_level_per_eV_per_atom": 0.52, "unenhanced_sommerfeld_coefficient_mJ_per_K2_per_mol_of_atoms": 1.23, "density_g_per_cm3": 4.31, "volume_Å3_per_atom": 14.55, "magnetic_order": "ferromagnetic", "kind_of_order_is_decided_in_this_method": true, "net_moment_μB_per_formula_unit": 2.4, "dimensions_of_bonding": 3, "is_polar": false, "nearest_neighbours_Å": {"Co–Al": 2.41, "Al–Si": 2.48, "Ti–Co": 2.59}, "neighbours": {"Ti": "1 Co at 2.59 Å, 4 Si at 2.68 Å, 6 Al (4 at 2.91 and 2 at 2.92 Å) and 4 Ti at 3.39 Å", "Co": "6 Al at 2.41 Å and 3 Ti at 2.59 Å", "Al": "2 Co at 2.41 Å, 2 Si at 2.48 Å, 2 Al at 2.70 Å and 6 Ti (4 at 2.91 and 2 at 2.92 Å)", "Si": "3 Al at 2.48 Å and 6 Ti at 2.68 Å"}, "shortest_distances_of_other_pairs_Å": {"Co–Co": 3.66, "Si–Si": 3.66}, "lowest_mixture_of_other_formulas": [{"formula": "Ti5Si4", "space_group": "P4_12_12", "share_of_atoms": 0.333, "formation_energy_eV_per_atom": -0.819, "structure_is_from": "the Materials Project"}, {"formula": "TiAl3", "space_group": "I4/mmm", "share_of_atoms": 0.296, "formation_energy_eV_per_atom": -0.44}, {"formula": "CoAl", "space_group": "Pm-3m", "share_of_atoms": 0.222, "formation_energy_eV_per_atom": -0.537, "structure_is_from": "the Materials Project"}, {"formula": "TiSi", "space_group": "Pnma", "share_of_atoms": 0.148, "formation_energy_eV_per_atom": -0.796, "structure_is_from": "the Materials Project"}], "energy_above_that_mixture_meV_per_atom": 79}, "structure": {"cell": {"a": 6.426, "c": 3.662}, "sites": [["Ti", "3f", 0.4032, 0, 0], ["Co", "1a", 0, 0, 0], ["Al", "3g", 0.7572, 0, 0.5], ["Si", "2d", "1/3", "2/3", 0.5]], "relaxed_in": "r²SCAN", "before_relaxation": {"source": "a calculated one from the Alexandria database", "space_group": "P-62m", "cell": {"a": 6.466, "c": 3.658}, "sites": [["Ti", "3f", 0.3998, 0, 0], ["Co", "1a", 0, 0, 0], ["Al", "3g", 0.7559, 0, 0.5], ["Si", "2d", "1/3", "2/3", 0.5]]}}, "notes_on_the_results": {"notes": ["The formation energy is relative to ω-Ti (lower in r²SCAN than its usual form), ferromagnetic fcc Co (lower in r²SCAN than its usual form), fcc Al and diamond Si."]}, "run_times": {"relaxation_and_ground_state": ["The learned potential PET-OMat, first guess at the structure, which DFT may not use (9 atoms): 8 s on 4 vCPUs (AMD EPYC).", "r²SCAN single point, 6 runs (9 atoms): from 11 s (112 k-points, spin-polarised) to 46 s (896 k-points, spin-polarised) on 4 vCPUs (Intel Xeon), summing to 2.3 min.", "r²SCAN single point, 10 runs (spin-polarised): from 9 s (18 atoms, 198 k-points, light settings) to 1.9 min (18 atoms, 448 k-points) on 16 vCPUs, summing to 6.0 min.", "r²SCAN relaxation, 3 runs (spin-polarised): from 21 s (9 atoms, 360 k-points, 5 steps) to 47 s (18 atoms, 150 k-points, 6 steps) on 16 vCPUs (Intel Xeon), summing to 1.9 min.", "r²SCAN single point with band energies (9 atoms, 896 k-points, bands at 148 k-points, spin-polarised): 12 s on 16 vCPUs (AMD EPYC).", "Together these used 2.3 vCPU-hours."]}}